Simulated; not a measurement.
{"formula": "MgZnS2", "space_group": "P-4m2", "property": "relaxed structure and formation energy", "method": {"name": "r²SCAN", "program": "dft", "known_error": "On compounds other than oxides and halides in our tests, it missed measured formation enthalpies by 0.06 eV per atom and volumes by 1.6% on average. Its competing phases and elements may have used any of our builds. Put on one zero, their energies agreed within 0.13 meV per atom in nine of ten, but about one magnetic run in fifty ended in another state."}, "notes": ["A learned potential took the relaxation's first steps, and DFT finished it. No distortion of lower symmetry was looked for, except any that an order of spins or orbitals brings, so the crystal may be unstable against one.", "The hull is built from a list of measured and predicted phases of these elements, in the same method. Most of those were relaxed by a learned potential and then loosely by DFT, which in a few left the potential's cell as it was.", "The formation energy is relative to hcp Mg, hcp Zn and orthorhombic S₈.", "Our list of phases has no other structure of this formula, so none was compared.", "The relaxed crystal is itself among the listed phases, one from the Materials Project.", "The gap in r²SCAN is typically 20 to 30% too narrow, by our tests."], "values": {"formation_energy_eV_per_atom": -1.298, "energy_above_hull_meV_per_atom": 31, "cohesive_energy_eV_per_atom": 3.57, "band_gap_eV": 3.23, "gap_is_direct": true, "least_direct_gap_eV": 3.23, "density_g_per_cm3": 3.03, "volume_Å3_per_atom": 21.09, "magnetic_order": "none", "dimensions_of_bonding": 3, "is_polar": false, "nearest_neighbours_Å": {"Zn–S": 2.35, "Mg–S": 2.43}, "neighbours": {"Mg": "4 S at 2.43 Å [MgS₄ tetrahedron]", "Zn": "4 S at 2.35 Å [ZnS₄ tetrahedron]", "S": "2 Zn at 2.35 Å and 2 Mg at 2.43 Å"}, "shortest_distances_of_other_pairs_Å": {"Mg–Mg": 3.9, "Zn–Zn": 3.9, "Mg–Zn": 3.91}, "lowest_mixture_of_other_formulas": [{"formula": "MgS", "space_group": "Fm-3m", "share_of_atoms": 0.5, "formation_energy_eV_per_atom": -1.677, "structure_is_from": "the Materials Project"}, {"formula": "ZnS", "space_group": "F-43m", "share_of_atoms": 0.5, "formation_energy_eV_per_atom": -0.982, "structure_is_from": "the Materials Project"}], "energy_above_that_mixture_meV_per_atom": 31}, "structure": {"cell": {"a": 3.901, "c": 5.545}, "sites": [["Mg", "1a", 0, 0, 0], ["Zn", "1c", 0.5, 0.5, 0.5], ["S", "2g", 0, 0.5, 0.2626]], "relaxed_in": "r²SCAN", "before_relaxation": {"source": "a calculated one from the Materials Project", "space_group": "P-4m2", "cell": {"a": 3.9, "c": 5.534}, "sites": [["Mg", "1a", 0, 0, 0], ["Zn", "1c", 0.5, 0.5, 0.5], ["S", "2g", 0, 0.5, 0.2624]]}}, "notes_on_the_results": {"notes": ["Through its 4 S, Mg shares corners with 4 Mg (Mg–S–Mg 107°) and 8 Zn. Through its 4 S, Zn shares corners with 8 Mg and 4 Zn (Zn–S–Zn 112°).", "No moments survive from a start with parallel spins.", "The band gap is direct, at Γ."]}, "run_times": {"relaxation_and_ground_state": ["r²SCAN single point, 2 runs (4 atoms): 6 s (96 k-points, spin-polarised) and 6 s (490 k-points) on 4 vCPUs (AMD EPYC).", "r²SCAN relaxation (4 atoms, 96 k-points, 4 steps): 6 s on 4 vCPUs (AMD EPYC).", "r²SCAN single point with band energies, 2 runs (4 atoms, 96 k-points): 5 s (bands at 88 k-points) and 5 s (bands at 3 k-points) on 4 vCPUs (AMD EPYC).", "Together these used 1.9 vCPU-minutes."]}}